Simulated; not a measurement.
{"formula": "Cs3SrMn2Br9", "space_group": "P-3m1", "property": "magnetic ground state among collinear orders", "method": {"name": "r²SCAN+U+rVV10 (U = 1.7 eV on Mn)", "program": "dft", "known_error": "On oxides and halides with a U in our tests, it told rightly whether a magnet has a net moment or is an antiferromagnet in 158 of 184, missed measured ordered moments by 0.3 μB on average, and gave an order to 10 of 11 that really have none. Its competing phases and elements may have used any of our builds. Put on one zero, their energies agreed within 0.13 meV per atom in nine of ten, but about one magnetic run in fifty ended in another state."}, "notes": ["The moments are spins alone, and a site's is that within a sphere whose radius is about 0.4 of its atom's shortest bond.", "In our tests on five chlorides and bromides, the gap in r²SCAN with a U was up to 1.5 eV too narrow."], "caution": "Some of these results are doubtful; see the notes after them.", "structure": {"cell": {"a": 7.819, "c": 9.635}, "sites": [["Cs", "1a", 0, 0, 0], ["Cs", "2d", "1/3", "2/3", 0.3267], ["Sr", "1b", 0, 0, 0.5], ["Mn", "2d", "1/3", "2/3", 0.8448], ["Br", "3e", 0.5, 0, 0], ["Br", "6i", 0.1751, 0.8249, 0.6812]], "relaxed_in": "r²SCAN+U+rVV10 (U = 1.7 eV on Mn)", "starting_structure": "a calculated one from the Alexandria database"}, "values": {"magnetic_order": "antiferromagnetic", "kind_of_order_is_decided_in_this_method": true, "net_moment_μB_per_formula_unit": 0.0, "site_moments_μB": {"Mn": [4.53, -4.53]}, "list_of_orders": [{"order": "the ground state's order (spins opposed in all of the Mn–Mn pairs at 5.42 Å and all at 8.03 Å)", "energy_meV_per_magnetic_atom": -13.2}, {"order": "spins opposed in all of the Mn–Mn pairs at 5.42 Å and none at 8.03 Å", "energy_meV_per_magnetic_atom": -12.9}, {"order": "spins opposed in 2/3 of the Mn–Mn pairs at 5.42 Å and 1/3 at 8.03 Å", "energy_meV_per_magnetic_atom": -9.5}, {"order": "spins opposed in 2/3 of the Mn–Mn pairs at 5.42 Å and 2/3 at 8.03 Å", "energy_meV_per_magnetic_atom": -9.3}, {"order": "parallel spins", "energy_meV_per_magnetic_atom": 0}]}, "ground_state": {"method": "r²SCAN+U+rVV10", "program": "dft", "energy_above_hull_meV_per_atom": 29}, "notes_on_the_results": {"notes": ["By their coarse meshes of k-points, the list's energies can be several meV off.", "Spins are opposed in all of the Mn–Mn pairs at 5.42 Å and in none at 7.82 Å. The spins form alternating (001) layers, 3.0 to 6.6 Å apart. The pairs that Br bridges at over 140° are Mn–Br–Mn at 5.42 Å (180°), all opposed.", "This is the lowest state found from eight collinear starts. The list's distances and energies, per Mn, are from rougher runs with fewer k-points, on the structure relaxed from parallel spins. With the full k-points, and relaxed only where that promised a gain, this state lies 13.1 meV per Mn below parallel spins. Relaxing this order promised next to no gain, so its structure is the one to which the parallel start relaxed. The list leaves out further states, from −5.3 up."]}}